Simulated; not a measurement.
{"formula": "YCo2Zn3", "space_group": "Imma", "property": "plasma frequency and Fermi velocity", "method": {"name": "r²SCAN", "program": "The DFT code and BoltzTraP2 26.3.1", "known_error": "In our tests on 28 metals, its plasma frequencies missed the measured ones by 13% in the median and were mostly too high, most of all in the magnets Fe and FeSn, at 1.7 and 2.6 times the measured."}, "notes": ["BoltzTraP2 interpolated the bands from 2557 irreducible k-points. The sums over the Fermi surface are at 300 K, without spin–orbit coupling. The plasma frequency is Drude's, unscreened. All electrons are taken to have one mean free path λ, which isn't calculated. Correlations that make electrons heavier are left out.", "These are the figures of the magnetic order that is given, and can change much with that order.", "The remaining notes are on the crystal's structure and ground state.", "r²SCAN puts the magnetic metals Cr, Fe and Co too low in energy beside many of their compounds, so one that has been made can seem unstable, most of all where that element is among its competing phases.", "r²SCAN can give a metal moments that are too large, or that the real one lacks, and can choose the wrong order."], "caution": "The crystal's structure or ground state is in some doubt; see the notes after the results.", "structure": {"cell": {"a": 8.181, "b": 8.873, "c": 5.086}, "sites": [["Y", "4e", 0, 0.25, 0.7294], ["Co", "8h", 0, 0.0748, 0.2029], ["Zn", "4c", 0.25, 0.25, 0.25], ["Zn", "8f", 0.2651, 0, 0]], "relaxed_in": "r²SCAN", "starting_structure": "a calculated one from the Alexandria database"}, "values": {"plasma_frequency_eV": 3.83, "rms_fermi_velocity_1e5_m_per_s": 4.61, "resistivity_times_mean_free_path_1e-16_ohm_m2": 17.7, "lowest_plasma_frequency_eV": 3.32, "highest_plasma_frequency_eV": 4.44, "resistivity_times_mean_free_path_along_best_axis_1e-16_ohm_m2": 12.2, "resistivity_times_mean_free_path_along_worst_axis_1e-16_ohm_m2": 24.2, "spin_polarisation_of_current_percent": 74}, "ground_state": {"method": "r²SCAN", "program": "dft", "energy_above_hull_meV_per_atom": 83, "magnetic_order": "ferromagnetic", "kind_of_order_is_decided_in_this_method": false}, "notes_on_the_results": {"notes": ["The plasma frequency is 4.44 eV along a, 3.64 along b and 3.32 along c, with a root mean square of 3.83.", "The resistivity times λ is 12.2 × 10⁻¹⁶ Ω m² along a, 21.7 along b and 24.2 along c, with a harmonic mean of 17.7.", "The mean plasma frequency is 3.58 eV for the majority spin and 1.37 eV for the minority spin, which add in squares. In these sums the two spins have 0.25 and 0.16 states per eV and atom, with root-mean-square velocities of 5.50 and 2.65 × 10⁵ m/s. With one relaxation time, the current's spin polarisation is 74%, in favour of the majority spin.", "The remaining notes are on the crystal's structure and ground state.", "The crystal's relaxation began in space group P6/mmm with 6 atoms in the primitive cell, and didn't keep that symmetry.", "The magnetic order is undecided, since an order that lay near or below parallel spins in rougher runs has no final run on this structure."]}, "run_times": {"this_property": ["r²SCAN single point with band energies, 11 runs (12 atoms, 500 k-points, spin-polarised): from 34 s (bands at 463 k-points) to 70 s (bands at 320 k-points) on 16 vCPUs (AMD EPYC), summing to 10 min.", "BoltzTraP2, band interpolation and Boltzmann transport, 4 runs (12 atoms, 14 bands): from 8 s (128 irreducible k-points) to 34 s (2,557 irreducible k-points) on 4 vCPUs (Intel Xeon), summing to 64 s.", "Together these used 2.8 vCPU-hours."]}}